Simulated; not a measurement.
{"formula": "Pd4Ag3Te", "space_group": "I4/mmm", "property": "orbital make-up of the electronic states", "method": {"name": "r²SCAN, with Löwdin's projections of the states", "program": "our DFT code", "known_error": "In our tests on 61 crystals, our DFT code and VASP agreed within 0.05 eV on a centre and 1 point on a share nine times in ten, but another choice of orbitals often changes a share by 10 to 60% of itself, and typically moves a centre by 0.1 eV, or by 0.3 for an early metal's d and 0.7 for a metal's p."}, "notes": ["Our DFT code projects the states on free atoms' orbitals, made orthogonal by Löwdin's method, and our own script averages over energy, so counts and shares are approximate.", "A shell's centre is the mean energy of the middle 80% of its filled states, over all its element's atoms, and its marks are the means around their 10% and 90% points. Its count includes its share of the bonds, so a formally empty shell has one too.", "Energies are from the Fermi level, and states are counted down to −12 eV, or −17 for Te 5s and Te 5p. A shell may have gaps between its marks, so its centre is a mean and needn't be a level. Weight in a distant band can pull a mark far out, and the centre too.", "Densities of states are of both spins, and are converged to about 5%, except beside narrow peaks and in dips. Those at the Fermi level are averaged over about 0.1 eV, so beside a steep edge they take in its tail.", "The rest of the states lies in shells that aren't named, such as most elements' outer s, or in no orbital, as between the atoms. Most metals' empty p shells aren't projected on, so their neighbours' counts and shares take in part of that weight.", "These states are calculated without spin–orbit coupling, which would split Te 5p."], "values": {"filled_shells": {"Pd 4d": {"electrons_per_atom": 9.4, "centre_eV": -2.55, "lower_mark_eV": -5.0, "upper_mark_eV": -1.2}, "Ag 4d": {"electrons_per_atom": 9.8, "centre_eV": -4.45, "lower_mark_eV": -5.5, "upper_mark_eV": -2.4}, "Te 5s": {"electrons_per_atom": 1.8, "centre_eV": -12.46, "lower_mark_eV": -13.2, "upper_mark_eV": -4.2}, "Te 5p": {"electrons_per_atom": 4.0, "centre_eV": -5.01, "lower_mark_eV": -6.7, "upper_mark_eV": -0.8}}, "states_at_the_fermi_level_per_eV_per_atom": 0.42, "mean_states_per_eV_per_atom_in_ranges_from_the_fermi_level": {"−1.5 to 0 eV": 0.74, "−0.3 to 0 eV": 0.46, "0 to 0.3 eV": 0.39, "0 to 1.5 eV": 0.3}, "shares_at_the_fermi_level_percent": {"Pd 4d": 46, "Te 5p": 21, "Ag 4d": 5, "Te 5s": 4, "the rest": 24}, "states_at_the_fermi_level_per_eV_per_atom_of_its_element": {"Pd 4d": 0.39, "Ag 4d": 0.06, "Te 5s": 0.14, "Te 5p": 0.71}}, "structure": {"cell": {"a": 4.691, "c": 12.186}, "sites": [["Pd", "8g", 0, 0.5, 0.1223], ["Ag", "2a", 0, 0, 0], ["Ag", "4e", 0, 0, 0.2459], ["Te", "2b", 0, 0, 0.5]], "relaxed_in": "r²SCAN", "starting_structure": "a calculated one from the Alexandria database"}, "ground_state": {"method": "r²SCAN", "program": "our DFT code", "energy_above_hull_meV_per_atom": 39, "magnetic_order": "none"}, "notes_on_the_results": {"notes": ["Within 1.5 eV of the Fermi level the density of states, per eV and atom and averaged over about 0.1 eV, is highest (2.01) at −1.40 eV. Within 1.5 eV of the Fermi level it is lowest (0.20) at +0.95 eV."]}, "run_times": {"this_property": ["Our DFT code, r²SCAN single point with density of states (8 atoms, 8×8×8 k-mesh, 15×15×15 k-mesh for the density of states): 18 s on 16 vCPUs (AMD EPYC)."]}}